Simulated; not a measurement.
{"series": "Ions by the loss of SiMe3 from Sn(SiMe3)X3, in the gas", "what_changes": "the ligand X", "about": "These values are gathered from the members' own records, and the series may have further members that aren't given here. A pair of members is compared in the methods that have both. The methods disagree on it if two put it in opposite orders, each by more than any stated margin, and it's otherwise too close to tell if one is within that margin. Signs are counted likewise. A percentage is null where the mean size is within the margin. Agreement between methods doesn't show that they're right.", "quantities": [{"quantity": "the threshold at 0 K of dissociative attachment, with the electron on what is lost, in eV", "methods_and_checks": ["A threshold is the least energy that an electron has to bring for the parts at rest, with no barrier or resonance calculated, and a negative one means that the step gives out energy. Single points in PySCF, in a triple-zeta basis with diffuse functions (quadruple zeta for CCSD(T)), on ωB97X-D3(BJ) structures, with a shared spin–orbit shift and, unless the value is vertical, zero-point energy. A member may never have been made. Each ion has the lowest form that any start reached. Other isomers weren't searched for, and may lie lower. Thresholds of attachment aren't checked against measurements."], "members": [{"member": "e⁻ + SnH3(SiMe3) → SnH3 + SiMe3⁻ (X = H)", "ωB97M-V": 2.06, "PBE0-D3(BJ)": 2.16, "r²SCAN-D4": 2.06, "B2GP-PLYP-D3(BJ)": 2.22, "CCSD(T)": 2.06}, {"member": "e⁻ + SnMe3(SiMe3) → SnMe3 + SiMe3⁻ (X = Me)", "ωB97M-V": 2.06, "PBE0-D3(BJ)": 2.15, "r²SCAN-D4": 2.01, "B2GP-PLYP-D3(BJ)": 2.21}, {"member": "e⁻ + Sn(SiMe3)Cl3 → SnCl3 + SiMe3⁻ (X = Cl)", "ωB97M-V": 2.26, "PBE0-D3(BJ)": 2.33, "r²SCAN-D4": 2.2, "B2GP-PLYP-D3(BJ)": 2.42}], "agreement": {"margin": 0.05, "all methods": {"on_each_member's_sign": {"agree": 3, "disagree": 0}, "on_each_pair's_order": {"agree": 2, "disagree": 0, "too_close_to_tell": 1}}, "PBE0-D3(BJ) against ωB97M-V": {"on_each_member's_sign": {"agree": 3, "disagree": 0}, "on_each_pair's_order": {"agree": 2, "disagree": 0, "too_close_to_tell": 1}, "mean_difference": 0.0867, "mean_absolute_difference_as_percent_of_the_mean_size": 4.1, "mean_absolute_difference_in_changes_between_members_as_percent_of_their_mean_size": 15.0}, "r²SCAN-D4 against ωB97M-V": {"on_each_member's_sign": {"agree": 3, "disagree": 0}, "on_each_pair's_order": {"agree": 2, "disagree": 0, "too_close_to_tell": 1}, "mean_difference": -0.0367, "mean_absolute_difference_as_percent_of_the_mean_size": 1.7, "mean_absolute_difference_in_changes_between_members_as_percent_of_their_mean_size": 30.0}, "B2GP-PLYP-D3(BJ) against ωB97M-V": {"on_each_member's_sign": {"agree": 3, "disagree": 0}, "on_each_pair's_order": {"agree": 2, "disagree": 0, "too_close_to_tell": 1}, "mean_difference": 0.157, "mean_absolute_difference_as_percent_of_the_mean_size": 7.4, "mean_absolute_difference_in_changes_between_members_as_percent_of_their_mean_size": 5.0}}}, {"quantity": "the threshold at 0 K of dissociative ionisation, in eV", "methods_and_checks": ["A threshold is the least energy that an electron has to bring for the parts at rest, with no barrier or resonance calculated, and a negative one means that the step gives out energy. Single points in PySCF, in a triple-zeta basis with diffuse functions (quadruple zeta for CCSD(T)), on ωB97X-D3(BJ) structures, with a shared spin–orbit shift and, unless the value is vertical, zero-point energy. A member may never have been made. Each ion has the lowest form that any start reached. Other isomers weren't searched for, and may lie lower. The check that follows covers only the members that are marked as within it. On 16 measured thresholds of dissociative ionisation (of halomethanes, three hydrides and three carbonyls), ωB97M-V is off by a mean of 0.25 eV (2.1%), which passes the limit of 3% that was set beforehand, as do its trends."], "members": [{"member": "e⁻ + SnH3(SiMe3) → SnH3⁺ + SiMe3 + 2 e⁻ (X = H)", "ωB97M-V": 10.55, "PBE0-D3(BJ)": 10.51, "r²SCAN-D4": 10.49, "B2GP-PLYP-D3(BJ)": 10.56, "CCSD(T)": 10.59}, {"member": "e⁻ + SnMe3(SiMe3) → SnMe3⁺ + SiMe3 + 2 e⁻ (X = Me)", "ωB97M-V": 9.28, "PBE0-D3(BJ)": 9.16, "r²SCAN-D4": 9.1, "B2GP-PLYP-D3(BJ)": 9.27}, {"member": "e⁻ + Sn(SiMe3)Cl3 → SnCl3⁺ + SiMe3 + 2 e⁻ (X = Cl)", "ωB97M-V": 11.86, "PBE0-D3(BJ)": 11.75, "r²SCAN-D4": 11.67, "B2GP-PLYP-D3(BJ)": 11.87}], "agreement": {"margin": 0.05, "all methods": {"on_each_member's_sign": {"agree": 3, "disagree": 0}, "on_each_pair's_order": {"agree": 3, "disagree": 0}}, "PBE0-D3(BJ) against ωB97M-V": {"on_each_member's_sign": {"agree": 3, "disagree": 0}, "on_each_pair's_order": {"agree": 3, "disagree": 0}, "mean_difference": -0.09, "mean_absolute_difference_as_percent_of_the_mean_size": 0.9, "mean_absolute_difference_in_changes_between_members_as_percent_of_their_mean_size": 3.1}, "r²SCAN-D4 against ωB97M-V": {"on_each_member's_sign": {"agree": 3, "disagree": 0}, "on_each_pair's_order": {"agree": 3, "disagree": 0}, "mean_difference": -0.143, "mean_absolute_difference_as_percent_of_the_mean_size": 1.4, "mean_absolute_difference_in_changes_between_members_as_percent_of_their_mean_size": 5.0}, "B2GP-PLYP-D3(BJ) against ωB97M-V": {"on_each_member's_sign": {"agree": 3, "disagree": 0}, "on_each_pair's_order": {"agree": 3, "disagree": 0}, "mean_difference": 0.00333, "mean_absolute_difference_as_percent_of_the_mean_size": 0.1, "mean_absolute_difference_in_changes_between_members_as_percent_of_their_mean_size": 0.8}}}, {"quantity": "the threshold at 0 K of dissociative attachment, with the electron on what remains, in eV", "methods_and_checks": ["A threshold is the least energy that an electron has to bring for the parts at rest, with no barrier or resonance calculated, and a negative one means that the step gives out energy. Single points in PySCF, in a triple-zeta basis with diffuse functions (quadruple zeta for CCSD(T)), on ωB97X-D3(BJ) structures, with a shared spin–orbit shift and, unless the value is vertical, zero-point energy. A member may never have been made. Each ion has the lowest form that any start reached. Other isomers weren't searched for, and may lie lower. Thresholds of attachment aren't checked against measurements."], "members": [{"member": "e⁻ + SnH3(SiMe3) → SnH3⁻ + SiMe3 (X = H)", "ωB97M-V": 1.13, "PBE0-D3(BJ)": 1.05, "r²SCAN-D4": 0.9, "B2GP-PLYP-D3(BJ)": 1.17, "CCSD(T)": 1.09}, {"member": "e⁻ + SnMe3(SiMe3) → SnMe3⁻ + SiMe3 (X = Me)", "ωB97M-V": 1.42, "PBE0-D3(BJ)": 1.39, "r²SCAN-D4": 1.19, "B2GP-PLYP-D3(BJ)": 1.42}, {"member": "e⁻ + Sn(SiMe3)Cl3 → SnCl3⁻ + SiMe3 (X = Cl)", "ωB97M-V": -0.9, "PBE0-D3(BJ)": -0.94, "r²SCAN-D4": -1.08, "B2GP-PLYP-D3(BJ)": -0.94}], "agreement": {"margin": 0.05, "all methods": {"on_each_member's_sign": {"agree": 3, "disagree": 0}, "on_each_pair's_order": {"agree": 3, "disagree": 0}}, "PBE0-D3(BJ) against ωB97M-V": {"on_each_member's_sign": {"agree": 3, "disagree": 0}, "on_each_pair's_order": {"agree": 3, "disagree": 0}, "mean_difference": -0.05, "mean_absolute_difference_as_percent_of_the_mean_size": 4.3, "mean_absolute_difference_in_changes_between_members_as_percent_of_their_mean_size": 2.2}, "r²SCAN-D4 against ωB97M-V": {"on_each_member's_sign": {"agree": 3, "disagree": 0}, "on_each_pair's_order": {"agree": 3, "disagree": 0}, "mean_difference": -0.213, "mean_absolute_difference_as_percent_of_the_mean_size": 18.6, "mean_absolute_difference_in_changes_between_members_as_percent_of_their_mean_size": 2.2}, "B2GP-PLYP-D3(BJ) against ωB97M-V": {"on_each_member's_sign": {"agree": 3, "disagree": 0}, "on_each_pair's_order": {"agree": 3, "disagree": 0}, "mean_difference": 0.0, "mean_absolute_difference_as_percent_of_the_mean_size": 2.3, "mean_absolute_difference_in_changes_between_members_as_percent_of_their_mean_size": 3.4}}}]}